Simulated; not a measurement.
{"formula": "CrI2F2", "space_group": "Cmmm", "property": "band gap", "method": {"name": "HSE06, without phonons or spin–orbit coupling", "program": "dft", "known_error": "In our tests HSE06 left no gap in two magnets that are measured to have one of about 1 eV or more."}, "notes": ["The calculation keeps the crystal's symmetry, so it could miss a gap that needs orbitals or charges to order, or atoms to pair.", "The remaining notes are on the crystal's structure and ground state.", "r²SCAN+U+rVV10 can choose the wrong magnetic order, or give one to a crystal that really has none."], "caution": "The crystal's structure or ground state is in some doubt; see the notes after the results.", "structure": {"cell": {"a": 8.18, "b": 9.373, "c": 3.071}, "sites": [["Cr", "2a", 0, 0, 0], ["I", "4i", 0, 0.2944, 0], ["F", "4h", 0.1481, 0, 0.5]], "relaxed_in": "r²SCAN+U+rVV10 (U = 1 eV on Cr)", "starting_structure": "a calculated one, made by putting other elements into a structure from the Materials Project or the Crystallography Open Database and relaxing it with the learned potential PET-OMat"}, "values": {"band_gap_eV": 0.0, "sizes_of_the_largest_moments_within_atomic_spheres_μB": {"Cr": 2.54}}, "ground_state": {"method": "r²SCAN+U+rVV10", "program": "dft", "energy_above_hull_meV_per_atom": 124, "band_gap_eV": 0.0, "band_gap_with_spin_orbit_eV": 0.0, "magnetic_order": "antiferromagnetic"}, "notes_on_the_results": {"notes": ["The remaining notes are on the crystal's structure and ground state.", "The crystal comes out as a metal with its U, which suits insulators: a U favours moments, and an order of charges or orbitals that would open a gap can be missed."]}, "run_times": {"this_property": ["HSE06 single point with band energies, 2 runs (10 atoms, 72 k-points, bands at 7 k-points, spin-polarised): 28 to 86 s each on 16 vCPUs (Intel Xeon).", "PBEsol+U single point, 2 runs (10 atoms, 12 k-points, spin-polarised): 3 to 8 s each on 4 vCPUs.", "PBEsol+U search for the lowest filling of the orbitals (10 atoms, 12 k-points, spin-polarised, light settings): 18 s on 4 vCPUs (Intel Xeon 6975P-C).", "Together these used 32 vCPU-minutes."]}}